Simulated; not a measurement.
{"formula": "Mo", "space_group": "Im-3m", "property": "a first look at the mean thermal expansion and, from orthorhombic up, each axis's", "method": {"name": "quasi-harmonic phonons in a learned potential, starting from the crystal as relaxed in r²SCAN", "program": "the learned potential PET-OMAD", "settings": {"potential": "PET-OMAD"}, "run_in": "PET-OMAD", "by_quantity": ["bulk modulus: PET-OMAD, Reuss's bound at 300 K, on a structure that the potential relaxed and DFT didn't", "Grüneisen parameter, linear thermal expansion: PET-OMAD, quasi-harmonic to first order, on a structure that the potential relaxed and DFT didn't, at 300 K", "heat capacity: PET-OMAD, quasi-harmonic to first order, at constant pressure, on a structure that the potential relaxed and DFT didn't, at 300 K", "mean linear thermal expansion: PET-OMAD, quasi-harmonic to first order, on a structure that the potential relaxed and DFT didn't"], "in_general": "The potential, not DFT, relaxes the crystal, whose phonons are calculated with it pulled and pushed. Grüneisen's relation gives the expansion, at the volume of 0 K. A potential's phonons can change erratically with strain. Which axis expands most is often wrong. The potential gives the forces and stresses. Our own scripts relax the crystal and take its compliance and force constants by finite differences, phonopy interpolates those, and the scripts sum over the modes.", "caveats": ["This first-order formula was chosen here over the full quasi-harmonic one because it matched measured expansions better, and this crystal may have been among those compared."]}, "structure": {"cell": {"a": 3.151}, "sites": [["Mo", "2a", 0, 0, 0]], "relaxed_in": "r²SCAN", "starting_structure": "a measured one from the Crystallography Open Database"}, "values": {"mean_linear_thermal_expansion_at_300_K_by_a_learned_potential_in_10⁻⁶/K": 5.5, "mean_linear_thermal_expansion_from_300_to_1000_K_by_a_learned_potential_in_10⁻⁶/K": 5.8, "mean_Grüneisen_parameter_at_300_K_by_a_learned_potential": 1.69, "thermal_pressure_coefficient_at_300_K_by_a_learned_potential_in_MPa/K": 4.23, "Reuss_bulk_modulus_at_300_K_by_a_learned_potential_in_GPa": "254.8 (and 259.5 at 0 K without vibrations)", "heat_capacity_at_constant_pressure_at_300_K_by_a_learned_potential_in_J/(K·mol_of_atoms)": 23.4, "thermal_expansion_along_a_at_300_K_by_a_learned_potential_in_10⁻⁶/K": 5.5, "thermal_expansion_along_b_at_300_K_by_a_learned_potential_in_10⁻⁶/K": 5.5, "thermal_expansion_along_c_at_300_K_by_a_learned_potential_in_10⁻⁶/K": 5.5}, "notes_on_the_results": {"notes": ["Thermal expansion, quasi-harmonic to first order, in the learned potential PET-OMAD, which learned PBEsol. The potential itself relaxed the crystal, to 15.34 Å³ per atom, and every value here is for that structure, which DFT didn't relax. The phonons are on a dense mesh, with the crystal pulled and pushed a little. It leaves out electrons, spins, defects, melting and other changes of phase, and any anharmonicity beyond the modes' shift with strain.", "At 300 K the mean linear coefficient is 5.5 × 10⁻⁶/K. The mean coefficient is 3.2 at 100 K, 5.0 at 200 K, 5.7 at 400 K, 5.7 at 500 K, 5.8 at 700 K, 5.9 at 1000 K and 5.9 at 1300 K, and averages 5.8 from 300 to 1000 K. The modes and the stiffness are kept as at 0 K, so a real crystal's coefficient usually rises further when hot.", "At 300 K the coefficient is the mean Grüneisen parameter, 1.69, times the heat capacity, 2.51 J/(K cm³), over three times the bulk modulus, 257.5 GPa by Reuss's bound, all at the volume that zero-point motion gives at 0 K. The first two multiply to the thermal pressure coefficient, by which the pressure rises at fixed volume: 4.23 MPa/K.", "The lowest third of the modes, at 140 cm⁻¹ on average, have a Grüneisen parameter of 1.55, and add 1.7 × 10⁻⁶/K to the mean coefficient. For the middle third (189 cm⁻¹) those are 1.53 and 1.7, and for the highest (234 cm⁻¹) 1.99 and 2.1.", "Zero-point motion changes the static crystal's volume by +0.25%, and warming to 300 K by a further +0.32%. That takes the bulk modulus from the static crystal's 259.5 GPa to 254.8. The heat capacity at 300 K is 23.3 J/(K·mol of atoms) at constant volume, and 23.4 at constant pressure."]}, "run_times": {"this_calculation": ["The learned potential PET-OMAD, relaxation (1 atom): 9 s on 4 vCPUs (Intel Xeon).", "The learned potential PET-OMAD, relaxation, and quasi-harmonic phonons in supercells (1-atom unit cell): 19 s on 4 vCPUs (Intel Xeon).", "Together these used 1.9 vCPU-minutes."]}}